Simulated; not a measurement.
{"formula": "Ba2PtCu", "space_group": "P2_1/m", "property": "optical response and colour of a metal", "method": {"name": "r²SCAN", "program": "dft", "known_error": "In our tests on 21 metals, its reflectance near 633 nm missed the measured one by 4 percentage points in the median, but by 19 to 28 in copper, TiN and AuAl₂, and in an earlier test by 38 in VN."}, "notes": ["The spectrum is that of independent particles, without local fields or spin–orbit coupling. The free electrons' damping isn't calculated, but taken as 0.1 eV. The transitions between bands are smeared by 0.1 eV, and their lifetimes, which would smooth peaks and dips, are left out.", "A reflectance is a flat surface's at normal incidence, and the colour is that of its mirror reflection in daylight. They and ε are means over polarisations. The film is free-standing and has that mean ε, and the sunlight is AM1.5G. The sphere is far smaller than the wavelength, and a value for a range is a mean over photon energy. The dip is the lowest clear local minimum from 390 to 750 nm, and its place is only rough.", "r²SCAN puts the filled d bands of Cu too high, so any transitions from them begin too low, in a true metal by some tenths of an eV.", "The lowest plasmon is taken as the first energy at which ε₁ rises through zero with an ε₂ under 2, or under 5 if that zero is sharp. The strongest peak of energy loss can lie far higher."], "caution": "The crystal's structure or ground state is in some doubt; see the notes after the results.", "values": {"unscreened_plasma_energy_of_free_electrons_eV": 3.23, "least_unscreened_plasma_energy_over_polarisations_eV": 2.68, "polarisation_of_plasmon_and_onset": "in the direction in which the crystal conducts best", "lowest_plasmon_eV": 6.38, "interband_onset_eV": null, "reflectance_percent": {"450 nm": 39, "550 nm": 41, "633 nm": 44, "650 nm": 45}, "permittivity_at_633_nm": {"ε1": -0.95, "ε2": 12}, "dip_in_reflectance": {"wavelength_nm": 470, "reflectance_percent": 38}, "interband_ε2": {"0.5 eV": 17, "0.75 eV": 12, "1 eV": 13, "1.25 eV": 17, "1.5 eV": 16, "2 eV": 11, "3 eV": 9.6, "5 eV": 4.2}, "plasmonic_quality_−ε1/ε2_at_633_nm": 0.08, "colour_CIELAB": {"L*": 70, "a*": 1, "b*": 2, "C*": 3}, "sunlight_absorbed_by_an_opaque_piece_percent": 53, "daylight_through_a_10_nm_film_percent": 42, "width_of_hyperbolic_range_eV": 0.0, "absorption_of_a_small_sphere_in_water_um2_per_um3": {"400 to 700 nm": 20, "700 to 1350 nm": 8.3}, "mean_interband_ε2_from_800_to_2500_nm": 14}, "structure": {"cell": {"a": 6.426, "b": 4.538, "c": 9.043, "beta": 110.83}, "sites": [["Ba", "2e", 0.1989, 0.25, 0.4267], ["Ba", "2e", 0.7155, 0.25, 0.9341], ["Pt", "2e", 0.1653, 0.25, 0.7787], ["Cu", "2e", 0.6659, 0.25, 0.2765]], "relaxed_in": "r²SCAN", "starting_structure": "a guess, made by putting other elements into a known structure and scaling its cell"}, "ground_state": {"method": "r²SCAN", "program": "dft", "energy_above_hull_meV_per_atom": 68, "magnetic_order": "none"}, "notes_on_the_results": {"notes": ["The free electrons' plasma energy is 3.23 eV (3.7 along b, 3.3 at 44° from c and 2.7 at 23° from a). The plasmon is given for light polarised in the direction in which the crystal conducts best. That polarisation's ε₁ first rises through zero at 1.01 eV, but with an ε₂ of 19 that is too damped to count as a plasmon. The lowest zero that is sharp, or has little loss, is the plasmon at 6.38 eV.", "Up to 8 eV, the mean ε₂ of the transitions between bands has local peaks of 16 at 1.3 eV and 9.9 at 3.2 eV. For light polarised in the direction in which the crystal conducts best, the ε₂ of the transitions between bands is already over 1 at 0.3 eV, the lowest energy that is looked at, so no onset is given. A clear window, in which it stays under 1 just above the plasmon, is looked for only where the plasmon lies under 5 eV.", "At 633 nm, by axis, ε is −5.6 + 19i along b, 0.97 + 8.4i at 14° from c and 1.8 + 8.2i at 35° from a. Depending on the polarisation, the reflectance runs from 35 to 59%, a contrast of 24 points.", "The absorption of a small sphere of it in water has no strong, clear peak between 0.5 and 5 eV, but rises to 116 μm² per μm³ by 5 eV. The sphere's plasmon needs ε₁ near −3.5 and a small ε₂.", "From 1.67 eV to 4.34 eV, ε₁ is negative for one polarisation and positive for another, and that is the widest of several such stretches. But to count as hyperbolic it has to be larger in size than ε₂ in both, and no such range is 0.05 eV wide. Within that stretch it comes nearest at 2.44 eV, where ε is −6.3 + 9.9i along b and 5.3 + 7.4i at 26° from a.", "The remaining notes are on the crystal's structure and ground state.", "Another structure of this formula, one from Alexandria in space group R3m, lies 19 meV per atom below the crystal."]}, "run_times": {"this_property": ["r²SCAN single point with independent-particle optics (8 atoms, 240 k-points, 120-point k-mesh for the optics, 156 bands, k·p interpolation between the k-points): 4.1 min on 4 vCPUs (Intel Xeon)."]}}